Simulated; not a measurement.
{"formula": "Rh2FeIn", "space_group": "Fm-3m", "property": "magnetic ground state among collinear orders", "method": {"name": "r²SCAN", "program": "dft", "known_error": "On metals of V to Ni other than oxides and halides in our tests, it told rightly whether a magnet has a net moment or is an antiferromagnet in 82 of 96, made strong magnets' net moments 14% too large on average, and gave moments to 13 of 22 that have no magnetic order. Its competing phases and elements may have used any of our builds. Put on one zero, their energies agreed within 0.13 meV per atom in nine of ten, but about one magnetic run in fifty ended in another state."}, "notes": ["The moments are spins alone, and a site's is that within a sphere whose radius is about 0.4 of its atom's shortest bond.", "Moments that are too large can reverse the polarisation's sign, as they do in iron.", "r²SCAN puts the magnetic metals Cr, Fe and Co too low in energy beside many of their compounds, so one that has been made can seem unstable, most of all where that element is among its competing phases.", "In our tests r²SCAN made most magnetic metals' net moments too large, a few by over half. A weak moment can be several times too large, and even a large one may not be real."], "caution": "Some of these results are doubtful; see the notes after them.", "structure": {"cell": {"a": 6.207}, "sites": [["Rh", "8c", 0.25, 0.25, 0.25], ["Fe", "4a", 0, 0, 0], ["In", "4b", 0.5, 0.5, 0.5]], "relaxed_in": "r²SCAN", "starting_structure": "a calculated one from the Open Quantum Materials Database"}, "values": {"magnetic_order": "ferromagnetic", "kind_of_order_is_decided_in_this_method": true, "net_moment_μB_per_formula_unit": 4.52, "magnetisation_T": 0.88, "site_moments_μB": {"Rh": 0.58, "Fe": 3.49}, "spin_polarisation_at_fermi_level_percent": -62, "list_of_orders": [{"order": "parallel spins", "energy_meV_per_magnetic_atom": 0}, {"order": "spins opposed in 1/4 of the Fe–Fe pairs at 4.39 Å and half at 6.21 Å", "energy_meV_per_magnetic_atom": 44}, {"order": "spins opposed in 2/3 of the Fe–Fe pairs at 4.39 Å and 1/3 at 6.21 Å", "energy_meV_per_magnetic_atom": 100}, {"order": "spins opposed in 2/3 of the Fe–Fe pairs at 4.39 Å and none at 6.21 Å", "energy_meV_per_magnetic_atom": 108}]}, "ground_state": {"method": "r²SCAN", "program": "dft", "energy_above_hull_meV_per_atom": 18}, "notes_on_the_results": {"notes": ["By their coarse meshes of k-points, the list's energies can be several meV off.", "The polarisation is averaged over about 0.1 eV, and is negative since it favours the minority spin.", "This is the lowest state found from seven collinear starts. The list's distances and energies, per Fe, are from rougher runs with fewer k-points, on the structure relaxed from parallel spins. With the two compared states relaxed and with the full k-points, the best other state of short period (spins opposed in 2/3 of the pairs at 4.39 Å and none at 6.21 Å) lies 111 meV per Fe higher. An order that turns over less often, as with two layers up and two down, or unevenly, as with one spin in four, lies closer to parallel spins, at +40 meV per Fe with the full k-points, but isn't counted as the best other state. At least one more order whose period is longer than the shortest in its direction lies closer too, and isn't counted either. The list leaves out further states, from +122 up.", "It isn't a half-metal: the minority spin has a gap of 0.08 eV, but the Fermi level lies 0.10 eV above it."]}}